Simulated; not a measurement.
{"formula": "Ho6CoBi2", "space_group": "P-62m", "property": "relaxed structure and formation energy", "method": {"name": "r²SCAN+rVV10", "program": "our DFT code", "known_error": "On compounds with a large volume per atom in our tests, it missed measured formation enthalpies by 0.06 eV per atom and volumes by 1.7% on average. Its competing phases and elements may have used one too. Put on one zero, their energies agreed within 0.13 meV per atom in nine of ten, but about one magnetic run in fifty ended in another state."}, "notes": ["A learned potential took the relaxation's first steps, and DFT finished it. No distortion of lower symmetry was looked for, except any that an order of spins or orbitals brings, so the crystal may be unstable against one.", "The values with spin–orbit coupling rest on a further run, with no atom moved and the spins started along c. All the others leave it out. In our tests on six compounds, our DFT code and VASP differed by 0.01 eV per atom on average in the coupling's effect on the formation energy. The coupling's change in the states at the Fermi level is from a coarse mesh of k-points, which in our tests left it up to 0.06 per eV per atom off.", "The hull is built from a list of measured and predicted phases of these elements, in the same method. Most of those were relaxed by a learned potential and then loosely by DFT, which in a few left the potential's cell as it was.", "The states at the Fermi level are averaged over about 0.1 eV.", "A label such as Ho1 counts that element's sites, in the structure's order.", "Our list of phases has no other structure of this formula, so none was compared.", "Ho is calculated as trivalent, with its 4f electrons held in the core, so their moment and levels are left out. Its PAW file is pslibrary's, regenerated with an added f projector that was set by agreement with VASP.", "Its values with spin–orbit coupling are our DFT code's without it, plus the changes that VASP finds in r²SCAN, since our DFT code can't add it with our PAW files that hold 4f electrons in the core.", "r²SCAN+rVV10 can give a metal moments that are too large, or that the real one lacks, and can choose the wrong order."], "values": {"formation_energy_eV_per_atom": -0.55, "energy_above_hull_meV_per_atom": 18, "band_gap_eV": 0.0, "states_at_fermi_level_per_eV_per_atom": 0.54, "unenhanced_sommerfeld_coefficient_mJ_per_K2_per_mol_of_atoms": 1.28, "density_g_per_cm3": 10.13, "volume_Å3_per_atom": 26.7, "magnetic_order_without_4f_moments": "ferromagnetic", "kind_of_order_is_decided_in_this_method": true, "net_moment_without_4f_moments_μB_per_formula_unit": 3.19, "formation_energy_with_spin_orbit_eV_per_atom": -0.533, "band_gap_with_spin_orbit_eV": 0.0, "states_at_fermi_level_with_spin_orbit_per_eV_per_atom": 0.6, "dimensions_of_bonding": 3, "is_polar": false, "nearest_neighbours_Å": {"Ho–Co": 2.81, "Ho–Bi": 3.23}, "neighbours": {"Ho1": "1 Co at 3.24 Å, 4 Bi at 3.26 Å and 6 Ho (4 at 3.49 and 2 at 3.68 Å)", "Ho2": "2 Co at 2.81 Å (93° apart), 2 Bi at 3.23 Å and 8 Ho (2 at 3.35, 4 at 3.49 and 2 at 3.68 Å)", "Co": "9 Ho (6 at 2.81 and 3 at 3.24 Å)", "Bi": "9 Ho (3 at 3.23 and 6 at 3.26 Å)"}, "lowest_mixture_of_other_formulas": [{"formula": "Ho5CoBi2", "space_group": "Pnma", "share_of_atoms": 0.889, "formation_energy_eV_per_atom": -0.639, "structure_is_from": "the Materials Project"}, {"formula": "Ho", "share_of_atoms": 0.111}], "energy_above_that_mixture_meV_per_atom": 18}, "structure": {"cell": {"a": 8.237, "c": 4.09}, "sites": [["Ho", "3f", 0.3938, 0, 0], ["Ho", "3g", 0.7653, 0, 0.5], ["Co", "1a", 0, 0, 0], ["Bi", "2d", "1/3", "2/3", 0.5]], "relaxed_in": "r²SCAN+rVV10", "before_relaxation": {"source": "a calculated one from the Materials Project", "space_group": "P-62m", "cell": {"a": 8.362, "c": 4.076}, "sites": [["Ho", "3f", 0.3932, 0, 0], ["Ho", "3g", 0.7692, 0, 0.5], ["Co", "1a", 0, 0, 0], ["Bi", "2d", "1/3", "2/3", 0.5]]}}, "notes_on_the_results": {"notes": ["The formation energy is relative to hcp Ho (with weak ferromagnetic 5d moments in r²SCAN+rVV10; another order or stacking of that metal may lie slightly lower), ferromagnetic fcc Co (lower in r²SCAN+rVV10 than its usual form) and rhombohedral Bi.", "The relaxed crystal is itself among the listed phases, one from the Materials Project, and the Materials Project or the COD lists a sample in its space group.", "Formation energies here have false steps from one lanthanide to the next. The energy above the hull mostly cancels these steps. r²SCAN puts the magnetic metals Cr, Fe and Co too low in energy beside many of their compounds, so one that has been made can seem unstable, most of all where that element is among its competing phases. In our tests, the formation energies of CoSb, Co₂P, Zr₂Co, HfCo₂, FeGe, FeSi and Cr₃Si lay about 0.1 to 0.2 eV per atom above measured ones, but those of Pt's alloys with Cr or Fe (CrPt₃, FePt, FePt₃ and Fe₃Pt) lay about as far below. These calculations overstate the lanthanides' contraction. In our r²SCAN tests against measured cells, insulators' volumes were typically 2% too large with Pr or Nd and 1 to 2% too small with Dy to Tm, against 0.5% too large with Y, La or Lu.", "Its lanthanide's own metal may have a lower magnetic order or stacking than we have counted, which could raise the energy above the hull slightly."]}, "run_times": {"relaxation_and_ground_state": ["Our DFT code, r²SCAN+rVV10 single point (9 atoms, 54 k-points, spin-polarised): 68 s on 4 vCPUs (AMD EPYC).", "Our DFT code, r²SCAN+rVV10 single point, 2 runs (18 atoms, spin-polarised, light settings): 26 s (5×5×5 k-mesh) and 52 s (180 k-points) on 16 vCPUs (AMD EPYC).", "Our DFT code, r²SCAN+rVV10 relaxation, 2 runs (spin-polarised): 22 s (9 atoms, 225 k-points, 5 steps) and 1.8 min (18 atoms, 84 k-points, 9 steps) on 16 vCPUs (AMD EPYC).", "Our DFT code, r²SCAN+rVV10 single point, 2 runs (9 atoms, 250 k-points, light settings): 19 s and 39 s (spin-polarised) on 4 vCPUs (AMD EPYC).", "Our DFT code, r²SCAN+rVV10 single point, 6 runs (spin-polarised): from 17 s (9 atoms, 360 k-points, light settings) to 6.0 min (36 atoms, 120 k-points, light settings) on 16 vCPUs (AMD EPYC), summing to 11 min.", "Our DFT code, r²SCAN+rVV10 single point with band energies (9 atoms, 432 k-points, bands at 98 k-points, spin-polarised): 49 s on 16 vCPUs (AMD EPYC)."]}}